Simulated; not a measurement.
{"material": "Hf0.5Zr0.5O2 with Gd on 6.25% of the cation sites, Ga on 6.25% of the cation sites and compensating vacancies on 3.12% of the O sites, stress-free", "series": ["Hf0.5Zr0.5O2 with 2 X on cation sites, 2 Ga on cation sites and 2 anion vacancies, in a cell of 32 formula units, stress-free: the element X changes", "Hf0.5Zr0.5O2 with n Gd on cation sites, n Ga on cation sites and n anion vacancies, in a cell of 32 formula units, stress-free: the number n changes", "Fluorite oxides with 2 Gd on cation sites, 2 Ga on cation sites and 2 anion vacancies, in a cell of 32 formula units, stress-free: the host changes"], "method": "Plane-wave PAW DFT in our DFT code, with static nuclei, in a neutral periodic cell of 32 formula units, Hf14Zr14Gd2Ga2O62. Structures were searched with the learned potential PET-MAD, which also proposed the steps, and relaxed on r²SCAN+rVV10's forces at the k-point (¼, ¼, ¼). Values in r²SCAN, PBEsol and LDA are each relaxed again in that functional, on its own lattice, and HSE06's are single points on the r²SCAN+rVV10 structures. Energies, gaps and charges are taken on four k-points that include Γ, after a search for lower electronic states, which also tries spin in the main method, and in the others if the gap is narrow. A gap is between the last filled and the first empty level there, a defect's included. The smooth cutoff is centred at 570 eV, or 510 eV in HSE06. The cell's edges are free and its angles held. The polar phase's long axis is a, its polar and spacer layers alternate along b, and its polar axis is c. Space groups are those of the pure oxides. The starting state was tested for a plateau by relaxing its atoms further, towards 0.001 eV/Å, and then its cell if they moved, and any fall of over 0.5 meV per formula unit was kept. The reversed states and any minimum on a route weren't tested so. The cations are in one fixed quasi-random arrangement. The 4f shell of Gd is held in the core. Coordinations are Hoppe's effective ones, with their weighted bond lengths. The dopants' and vacancies' sites aren't searched again in the reversed state, so it can differ in energy. Uniform reversal is a climbing elastic band on which the rows of anions along c are held in step, as is the ions' net shift along a and b. The atoms are otherwise free. A barrier is its top over the starting state. That top wasn't tested for a second unstable direction, so a lower way may lie beside it. The polarisation is half the charge that a reversal moves along c, by Berry phases. Those phases, and the images' and the reversed state's energies, are at (¼, ¼, ¼). The steepest slope is the field along c at which the band's own path would run downhill throughout. Nothing is relaxed in a field, so it only estimates the intrinsic coercive field. Real films switch by nuclei and moving walls, at lower fields. The free path holds no atoms, and its barrier depends on the cell's size. It was searched with PET-MAD, on which its way between the saddles rests. The other methods have only the saddle that is highest in the main one.", "known_errors": ["The checks against measurements give mean differences, for r²SCAN+rVV10 unless another method is named. Our marks were set beforehand. A value's is in brackets, and changes between compositions or stresses have to be within 50% of their size, with 80% going the right way.", "The polarisation by the tetragonal route, against spontaneous ones inferred from Y-doped HfO2 films: 12% off on 3 values (mark 20%). This met our marks.", "That polarisation, against √3 times the remanent one of (111) HfO2 films with Ce, Y or Zr: 2.1 times as large on 5 values (mark 20%); the changes are 46% off; 2 of 2 go the right way. This missed our marks. A remanent value counts only the part of a film that is polar and switches.", "The steepest slope of a uniform reversal's energy against its polarisation, on the route where it's least, against the coercive fields along c of (111) HfO2 films with Ce, Y or Zr: 7.7 times as large on 5 values (mark 50%). This missed our marks. Films switch by nuclei and moving walls.", "Barriers have no measured values. Other dopants weren't checked, nor the effects of vacancies or strain.", "VASP's r²SCAN+rVV10 differs by 4% on 22 barriers (of 74 meV per formula unit on average).", "In undoped crystals, on 24 barriers (of 106 meV per formula unit on average), the differences from the RPA are 5% for r²SCAN+rVV10, 7% for r²SCAN, 5% for PBEsol, 9% for LDA and 12% for HSE06.", "The free path is searched twice, the second time harder, and the lower sound one is kept. ", "Our DFT code warns that the Berry phases' mesh is coarse, but 2×2×4 k-points changed 15 polarisations by 0.3% at most.", "Another quasi-random arrangement of the dopants changed 48 uniform barriers by 11% on average, and 37 meV per formula unit at most."], "starting_state": {"r²SCAN+rVV10": {"a_b_c_A": [5.244, 5.067, 5.079], "volume_per_cation_site_A3": 33.74, "by_element": {"Gd": {"coordination": 6.8, "bond_A": 2.311, "bader_charge_e": 2.21}, "Hf": {"coordination": 6.5, "bond_A": 2.123, "bader_charge_e": 2.72}, "Zr": {"coordination": 6.6, "bond_A": 2.137, "bader_charge_e": 2.68}, "Ga": {"coordination": 5.2, "bond_A": 1.978, "bader_charge_e": 2.0}, "O": {"coordination": 3.3, "bond_A": 2.126, "bader_charge_e": -1.36}}, "mean_anion_shifts_from_fluorite_A": {"tetragonal_along_a": 0.329, "polar_along_c": 0.242, "antipolar_along_c": 0.232}}, "gap_eV": {"r²SCAN+rVV10": 4.21, "HSE06": 5.33}}, "uniform_reversal": {"by the tetragonal structure": {"motion": "The threefold oxygens go back through their fluorite sites, and the same layers end polar.", "no_band_to_a_reversed_state": "In r²SCAN+rVV10 the reversed state relaxed to a structure nearer to the tetragonal phase. It ended 0.23 Å rms from the pure tetragonal phase, with 0 atoms over 0.7 Å from its sites, and 13% of the way to the polar phase.", "barrier_to_the_tetragonal_phase_meV_per_formula_unit": {"r²SCAN+rVV10": 10.4, "HSE06": 9.7}, "r²SCAN+rVV10": {"tetragonal_minimum": "yes", "anions'_mean_travel_against_the_cations_A": 0.22, "effective_charge_of_an_anion_over_that_travel_e": -1.97, "images": {"charge_switched_uC_per_cm2": [0.0, 5.4, 10.9, 15.9, 24.6, 32.4, 39.8], "energy_meV_per_formula_unit": [0.0, 3.6, 8.7, 10.3, 2.3, -9.7, -15.0], "largest_force_left_eV_per_A": 0.08}}, "top": {"r²SCAN+rVV10": {"a_b_c_A": [5.22, 5.077, 5.089], "volume_per_cation_site_A3": 33.72, "by_element": {"Gd": {"coordination": 7.3, "bond_A": 2.327, "bader_charge_e": 2.22}, "Hf": {"coordination": 6.3, "bond_A": 2.118, "bader_charge_e": 2.72}, "Zr": {"coordination": 6.4, "bond_A": 2.136, "bader_charge_e": 2.69}, "Ga": {"coordination": 4.3, "bond_A": 1.923, "bader_charge_e": 1.98}, "O": {"coordination": 3.2, "bond_A": 2.12, "bader_charge_e": -1.36}}, "mean_anion_shifts_from_fluorite_A": {"tetragonal_along_a": 0.291, "polar_along_c": 0.148, "antipolar_along_c": 0.125}}, "gap_eV": {"r²SCAN+rVV10": 4.38, "HSE06": 5.5}}}, "with the layers changing roles": {"motion": "The spacer layers turn polar as the polar ones turn into spacers. Halfway is the Pbcn structure, or the tetragonal one where the antipolar shift vanishes.", "no_band_to_a_reversed_state": "In r²SCAN+rVV10 the reversed state relaxed to a structure nearer to the tetragonal phase. It ended 0.23 Å rms from the pure tetragonal phase, with 1 atom over 0.7 Å from its sites, and 14% of the way to the polar phase."}, "across the cation planes": {"motion": "The threefold oxygens go on through a plane of cations, by the Pbcm structure. That moves charge the opposite way to the other two routes.", "barrier_meV_per_formula_unit": {"r²SCAN+rVV10": 152.4, "r²SCAN": 167.5, "PBEsol": 152.9, "LDA": 145.9, "HSE06": 186.3}, "polarisation_uC_per_cm2": {"r²SCAN+rVV10": 71.0, "r²SCAN": 72.0, "PBEsol": 70.7, "LDA": 71.9}, "steepest_slope_as_a_field_there_and_back_MV_per_cm": {"r²SCAN+rVV10": [19.8, 15.4], "r²SCAN": [21.5, 16.2], "PBEsol": [20.7, 15.5], "LDA": [20.1, 15.2]}, "reversed_state's_energy_meV_per_formula_unit": {"r²SCAN+rVV10": 5.6, "r²SCAN": 5.6, "PBEsol": 5.4, "LDA": 5.2}, "r²SCAN+rVV10": {"anions'_mean_travel_against_the_cations_A": 0.765, "effective_charge_of_an_anion_over_that_travel_e": -2.02, "images": {"charge_switched_uC_per_cm2": [0.0, 7.4, 16.2, 25.5, 35.6, 47.7, 64.0, 81.9, 99.2, 114.1, 126.0, 134.6, 142.0], "energy_meV_per_formula_unit": [0.0, 7.5, 34.0, 70.6, 111.1, 141.7, 152.1, 141.1, 111.5, 75.4, 38.6, 14.1, 5.6], "largest_force_left_eV_per_A": 0.07}}, "top": {"r²SCAN+rVV10": {"a_b_c_A": [5.269, 5.017, 4.958], "volume_per_cation_site_A3": 32.77, "by_element": {"Gd": {"coordination": 6.6, "bond_A": 2.332, "bader_charge_e": 2.19}, "Hf": {"coordination": 6.4, "bond_A": 2.127, "bader_charge_e": 2.71}, "Zr": {"coordination": 6.2, "bond_A": 2.124, "bader_charge_e": 2.67}, "Ga": {"coordination": 4.4, "bond_A": 1.919, "bader_charge_e": 1.96}, "O": {"coordination": 3.1, "bond_A": 2.108, "bader_charge_e": -1.35}}, "mean_anion_shifts_from_fluorite_A": {"tetragonal_along_a": 0.383, "polar_along_c": 0.573, "antipolar_along_c": 0.622}}, "gap_eV": {"r²SCAN+rVV10": 4.07, "HSE06": 5.15}}}}, "lowest_free_path_found": {"search": "PET-MAD relaxed 2 paths, towards 1 reversed state. The one that was kept, by its r²SCAN+rVV10 top, began as the route across the cation planes, taken by single rows of oxygen. It has 14 high summits in PET-MAD, of which r²SCAN+rVV10 refined 2.", "barrier_meV_per_formula_unit": {"r²SCAN+rVV10": 58.8, "r²SCAN": 60.4, "LDA": 58.8, "HSE06": 67.8}, "PET-MAD": {"deepest_well_on_the_way_under_both_polar_states_meV_per_formula_unit": 2}, "r²SCAN+rVV10": {"barrier_eV_per_cell": 1.88, "barrier_over_the_lowest_uniform_one": 0.39, "rows_of_oxygen_at_the_top": {"under a fifth of the way": 0, "on their way": 4, "over four fifths of the way": 4}}, "top": {"r²SCAN+rVV10": {"a_b_c_A": [5.256, 5.042, 5.066], "volume_per_cation_site_A3": 33.57, "by_element": {"Gd": {"coordination": 6.7, "bond_A": 2.311, "bader_charge_e": 2.2}, "Hf": {"coordination": 6.4, "bond_A": 2.12, "bader_charge_e": 2.71}, "Zr": {"coordination": 6.6, "bond_A": 2.139, "bader_charge_e": 2.68}, "Ga": {"coordination": 4.3, "bond_A": 1.935, "bader_charge_e": 1.95}, "O": {"coordination": 3.2, "bond_A": 2.12, "bader_charge_e": -1.35}}, "mean_anion_shifts_from_fluorite_A": {"tetragonal_along_a": 0.326, "polar_along_c": 0.862, "antipolar_along_c": 0.82}}, "gap_eV": {"r²SCAN+rVV10": 3.9, "HSE06": 5.0}}}, "changes": {"from": "Hf0.5Zr0.5O2, stress-free", "the barrier to uniform reversal across the cation planes, in meV per formula unit": {"r²SCAN+rVV10": 4.2, "r²SCAN": 5.7, "PBEsol": 0.5, "LDA": -2.4, "HSE06": 4.8, "methods_agree_on_the_sign": "no"}, "the barrier on the lowest free path found, in meV per formula unit": {"r²SCAN+rVV10": 2.0, "r²SCAN": -1.0, "HSE06": 0.0, "methods_agree_on_the_sign": "too close to tell among these, but there is no value in PBEsol"}, "the polarisation that reverses across the cation planes, in μC/cm²": {"r²SCAN+rVV10": 3.7, "r²SCAN": 3.5, "PBEsol": 3.7, "LDA": 5.2, "methods_agree_on_the_sign": "yes"}}, "r²SCAN+rVV10_structure_at_the_top_across_the_cation_planes": {"cell_A": [[10.538, 0.0, 0.0], [0.0, 10.035, 0.0], [0.0, 0.0, 9.916]], "fractional_positions": {"Gd": "0.0111 0.0005 0.9715; 0.5046 0.5112 0.4773", "Hf": "0.0142 0.0116 0.4919; 0.9803 0.2481 0.7239; 0.0271 0.5073 0.4773; 0.9839 0.7334 0.2151; 0.2704 0.2475 0.4755; 0.2566 0.7459 0.4718; 0.4815 0.2411 0.2307; 0.4851 0.2347 0.7143; 0.5149 0.5102 0.0018; 0.4925 0.7590 0.2257; 0.7274 0.0046 0.7260; 0.7599 0.2349 0.9661; 0.7685 0.2456 0.4795; 0.7621 0.7323 0.9751", "Zr": "0.9879 0.2348 0.2405; 0.0104 0.5141 0.9620; 0.9835 0.7370 0.7246; 0.2343 0.0178 0.2222; 0.2286 0.0234 0.7305; 0.2640 0.2430 0.9785; 0.2391 0.5144 0.7363; 0.2654 0.7346 0.0068; 0.5127 0.0080 0.9778; 0.5157 0.0049 0.4679; 0.7409 0.0184 0.2270; 0.7380 0.5088 0.2387; 0.7283 0.5063 0.7164; 0.7713 0.7376 0.4761", "Ga": "0.2215 0.4984 0.2328; 0.5169 0.7304 0.7216", "O": "0.1259 0.1558 0.1017; 0.1270 0.1351 0.3581; 0.1251 0.1553 0.6021; 0.1275 0.1585 0.8436; 0.0604 0.4180 0.2625; 0.2251 0.4476 0.4807; 0.0572 0.4324 0.7071; 0.1850 0.4184 0.9423; 0.1242 0.6230 0.1053; 0.1342 0.6502 0.3473; 0.1275 0.6542 0.6019; 0.1257 0.6559 0.8524; 0.0613 0.9161 0.2113; 0.2007 0.9192 0.5243; 0.0517 0.9261 0.7285; 0.2178 0.9129 0.9326; 0.3748 0.0996 0.1018; 0.3708 0.0938 0.3510; 0.3738 0.0958 0.5992; 0.3755 0.1110 0.8510; 0.2991 0.3263 0.2368; 0.4533 0.3018 0.4592; 0.3101 0.3284 0.6993; 0.4381 0.3297 0.9972; 0.3748 0.5910 0.1779; 0.3690 0.6546 0.6366; 0.3648 0.5956 0.8966; 0.2967 0.8275 0.2252; 0.4405 0.8059 0.4327; 0.4486 0.8199 0.0199; 0.6231 0.1504 0.0997; 0.6289 0.1504 0.3542; 0.6237 0.1394 0.6000; 0.6169 0.1474 0.8483; 0.5606 0.4218 0.2251; 0.7009 0.4313 0.4807; 0.5474 0.4228 0.7100; 0.6860 0.4185 0.9692; 0.6276 0.6498 0.1029; 0.6297 0.6559 0.3449; 0.6320 0.6553 0.5990; 0.6152 0.6420 0.8512; 0.5587 0.9416 0.2309; 0.6916 0.9201 0.4780; 0.5331 0.9117 0.7261; 0.6937 0.9207 0.9572; 0.8682 0.1198 0.1022; 0.8812 0.0930 0.3557; 0.8725 0.0957 0.6019; 0.8614 0.1032 0.8423; 0.8108 0.3245 0.2587; 0.9551 0.3186 0.4870; 0.7973 0.3202 0.7032; 0.9364 0.3298 0.9402; 0.8714 0.5841 0.1025; 0.8850 0.6044 0.3524; 0.8803 0.5973 0.5985; 0.8650 0.5970 0.8458; 0.8071 0.8283 0.2124; 0.9507 0.8270 0.4757; 0.8038 0.8232 0.7202; 0.9477 0.7929 0.9835"}}, "notes_on_the_results": {"doubts": ["On the route across the cation planes, in r²SCAN+rVV10, r²SCAN, PBEsol and LDA, an atom ends on another site than its own, as when it fills a vacancy. That hop is part of the route's energies and of the charge that it moves.", "In PBEsol no saddle was found near the free path's top, so it has no value there."]}, "run_times": ["tighter r²SCAN+rVV10 relaxations of the phases in our DFT code, 12 runs (94 atoms): 64 to 747 s each on 8 vCPUs (AMD EPYC, Intel Xeon).", "one route's r²SCAN+rVV10 relaxations and elastic bands in our DFT code, with starts and steps from PET-MAD, 3 runs (94 atoms): 471 to 3,487 s each on 8 vCPUs (AMD EPYC, Intel Xeon).", "a search for paths with PET-MAD, and its r²SCAN+rVV10 saddles in our DFT code, 2 runs (94 atoms): 938 to 1,269 s each on 16 vCPUs (Intel Xeon, Intel Xeon 6975P-C).", "r²SCAN+rVV10 single points in our DFT code, with a search for lower electronic states and Bader charges (94 atoms): 812 s on 16 vCPUs (AMD EPYC).", "the phases, bands and saddle relaxed again in r²SCAN, in our DFT code, with steps from PET-MAD (94 atoms): 773 s on 8 vCPUs (AMD EPYC).", "tighter r²SCAN relaxations of the phases in our DFT code (94 atoms): 228 s on 8 vCPUs (AMD EPYC).", "r²SCAN single points in our DFT code, with a search for lower electronic states (94 atoms): 476 s on 16 vCPUs (Intel Xeon).", "the phases, bands and saddle relaxed again in PBEsol, in our DFT code, with steps from PET-MAD (94 atoms): 690 s on 8 vCPUs (AMD EPYC).", "tighter PBEsol relaxations of the phases in our DFT code (94 atoms): 178 s on 8 vCPUs (Intel Xeon).", "PBEsol single points in our DFT code, with a search for lower electronic states (94 atoms): 247 s on 16 vCPUs (Intel Xeon).", "the phases, bands and saddle relaxed again in LDA, in our DFT code, with steps from PET-MAD (94 atoms): 1,237 s on 8 vCPUs (AMD EPYC).", "tighter LDA relaxations of the phases in our DFT code (94 atoms): 147 s on 8 vCPUs (Intel Xeon).", "LDA single points in our DFT code, with a search for lower electronic states (94 atoms): 279 s on 16 vCPUs (Intel Xeon).", "HSE06 single points in our DFT code, with a search for lower electronic states (94 atoms): 62 s on one H100.", "r²SCAN+rVV10 single points in our DFT code, with a search for lower electronic states and Berry phases (94 atoms): 1,101 s on 16 vCPUs (AMD EPYC 9755).", "r²SCAN single points in our DFT code, with a search for lower electronic states and Berry phases (94 atoms): 365 s on 16 vCPUs (AMD EPYC).", "PBEsol single points in our DFT code, with a search for lower electronic states and Berry phases (94 atoms): 244 s on 16 vCPUs (AMD EPYC).", "LDA single points in our DFT code, with a search for lower electronic states and Berry phases (94 atoms): 431 s on 16 vCPUs (Intel Xeon).", "r²SCAN+rVV10 single points in our DFT code, with a search for lower electronic states, 2 runs (94 atoms): 218 to 429 s each on 16 vCPUs (Intel Xeon)."]}